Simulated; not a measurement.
{"formula": "Mn2Pd6Cu", "space_group": "P4_2/mnm", "property": "Bader charges", "method": {"name": "r²SCAN, with Bader's analysis of the density", "program": "our DFT code", "known_error": "In our tests on over 100 crystals, our DFT code's and VASP's mean charges of an element differed by 0.01 e in the median, and by about 0.3 e at most, in perchlorates, where our DFT code's match a calculation with all the electrons."}, "notes": ["Sites are numbered by element in the order of the structure's list, and are given only where an element's atoms differ by 0.05 e or more.", "A Bader charge is not an oxidation state: in a salt it's usually smaller, and in an alloy it also counts how the atoms share the space.", "Our own script averages the atoms' charges, and gives any maximum of the density on a bond between two like atoms of a non-metal or metalloid to those atoms.", "Electrons between the atoms, as in an electride, count as an atom's unless the density has a maximum there.", "The remaining notes are on the crystal's structure and ground state.", "A non-collinear magnetic order, of which none was calculated, may be lower.", "r²SCAN can give a metal moments that are too large, or that the real one lacks, and can choose the wrong order."], "structure": {"cell": {"a": 8.086, "c": 3.992}, "sites": [["Mn", "4f", 0.3182, 0.3182, 0], ["Pd", "4g", 0.3539, 0.6461, 0], ["Pd", "8i", 0.0121, 0.6728, 0], ["Cu", "2a", 0, 0, 0]], "relaxed_in": "r²SCAN", "starting_structure": "a calculated one from the Alexandria database"}, "values": {"mean_charges_e": {"Mn": 0.95, "Pd": -0.35, "Cu": 0.17}, "charges_of_unlike_sites_e": {"Pd1": -0.39, "Pd2": -0.32}, "mean_basin_volumes_Å3": {"Mn": 10.7, "Pd": 16.3, "Cu": 11.5}}, "ground_state": {"method": "r²SCAN", "program": "our DFT code", "energy_above_hull_meV_per_atom": 3, "magnetic_order": "antiferromagnetic"}, "run_times": {"this_property": ["Our DFT code, r²SCAN single point with Bader charges (18 atoms, 350 k-points, spin-polarised): 52 s on 16 vCPUs (AMD EPYC)."]}}